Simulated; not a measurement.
{"formula": "CoRh4Ge2", "space_group": "R-3m", "property": "altermagnetism and spin splitting", "method": {"name": "r²SCAN", "program": "dft", "known_error": "Its classing of a given order agreed with a second analysis for all 137 antiferromagnets in our tests, so it is as sure as the calculated order and structure."}, "notes": ["The remaining notes are on the crystal's structure and ground state.", "r²SCAN puts the magnetic metals Cr, Fe and Co too low in energy beside many of their compounds, so one that has been made can seem unstable, most of all where that element is among its competing phases.", "r²SCAN can give a metal moments that are too large, or that the real one lacks, and can choose the wrong order."], "structure": {"cell": {"a": 4.12, "c": 20.292}, "sites": [["Co", "3a", 0, 0, 0], ["Rh", "6c", 0, 0, 0.1253], ["Rh", "6c", 0, 0, 0.3751], ["Ge", "6c", 0, 0, 0.2473]], "relaxed_in": "r²SCAN", "starting_structure": "a calculated one from the Alexandria database"}, "values": {"is_altermagnet": false, "largest_spin_moment_within_a_sphere_μB": 1.95}, "ground_state": {"method": "r²SCAN", "program": "dft", "energy_above_hull_meV_per_atom": 39, "magnetic_order": "antiferromagnetic"}, "notes_on_the_results": {"notes": ["In the calculated order, spins are parallel out to 7.14 Å, and opposed in all of the Co–Co pairs at 7.17 Å and in none at 8.24 Å. The real crystal's pattern can be another.", "It isn't an altermagnet, since a translation takes one spin's atoms to the other's, which makes the two spins' bands the same at every k-point. None of the orders that were searched is one."]}}